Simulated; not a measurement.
{"formula": "Bi2Se2S", "space_group": "Pnma", "property": "point defect", "of": {"defect": "Se vacancy", "site": ["Se", "4c", 0.2217, 0.25, 0.2994]}, "method": {"name": "r²SCAN+rVV10 supercell at one k-point, searched from several starting structures in PBEsol, corrected for its size, and set against HSE06's band edges", "program": "VASP 6.6.1, with our DFT code for the band edges and the permittivity, and pydefect 0.10.1 for the correction", "known_error": "Seven anion vacancies' levels were 0.6 eV from measured ones on average; formation energies were 0.5 eV off for Schottky and Frenkel pairs, nearly all in halides, and a like calculation of neutral oxygen vacancies was 0.8 eV off."}, "notes": ["Charges from +2 to 0 were calculated, in a supercell of 60 atoms whose images lie 11.4 Å apart. There, at one mean-value k-point, away from Γ, VASP relaxed seven defect structures with PBEsol, and then, with r²SCAN+rVV10, the best at each charge that the defect held. A relaxation stops, often at its first step in the second functional, once it is predicted to gain under 4 meV more in the first or 8 meV in the second, and that gain is counted. One that runs out of steps may have up to 50 meV left. The size correction (after Kumagai and Oba) uses a static permittivity of 21 to 110 by axis. Of two sites it is on the one that is lowest at a charge of +2, by 0.43 eV in PBEsol. Its other charges were started only there, and on another site its levels may differ.", "The remaining notes are on the crystal's structure and ground state.", "Without spin–orbit coupling, the gap in r²SCAN+rVV10 of a compound of Pb, Bi or Po can be far wider than the real one, as it is in PbTe and Bi₂Te₃.", "With spin–orbit coupling a gap in r²SCAN+rVV10 is usually too narrow, so it needn't be nearer the real one than the gap without."], "caution": "Some of these results are doubtful; see the notes after them.", "values": {"host_band_gap_eV": 1.54, "stable_charges": [2, 0], "further_charges_may_be_stable": true, "transition_levels": [{"charges": "+2/0", "above_valence_band_eV": 1.28, "below_conduction_band_eV": 0.25}], "formation_energy_with_fermi_level_at_valence_band_top_eV": {"+2": -1.3, "0": 1.26}, "formation_energy_with_fermi_level_in_mid_gap_eV": 0.23, "growth_for_these_energies": {"favours_the_defect": "most", "chemical_potentials_from_elements_at_0_K_eV": {"Se": -0.73}, "in_equilibrium_with": ["the phases into which the crystal would decompose, in its place", "elemental Bi", "solid Bi₂Se₃ from the Materials Project"]}, "opposite_growth": {"chemical_potentials_from_elements_at_0_K_eV": {"Se": 0.0}, "in_equilibrium_with": ["the phases into which the crystal would decompose, in its place", "elemental Se"], "adds_to_formation_energy_eV": 0.73}}, "structure": {"cell": {"a": 11.651, "b": 4.084, "c": 11.366}, "sites": [["Bi", "4c", 0.0131, 0.25, 0.1656], ["Bi", "4c", 0.3387, 0.25, 0.9627], ["Se", "4c", 0.0526, 0.25, 0.6337], ["Se", "4c", 0.2217, 0.25, 0.2994], ["S", "4c", 0.3815, 0.25, 0.5546]], "relaxed_in": "r²SCAN+rVV10", "starting_structure": "a calculated one from the Materials Project"}, "ground_state": {"method": "r²SCAN+rVV10", "program": "our DFT code", "energy_above_hull_meV_per_atom": 9, "magnetic_order": "none"}, "notes_on_the_results": {"notes": ["Aligned by the mean electrostatic potential, HSE06's valence-band top lies 0.21 eV below r²SCAN+rVV10's, and its conduction-band bottom 0.07 eV above r²SCAN+rVV10's, whose gap is 1.26 eV with the supercell's settings. These values leave out spin–orbit coupling, which narrows the ground state's gap by 0.47 eV. Unless it is said below, a deep level stays put while those edges move, so its depth changes by that edge's shift.", "The level (+2/0) takes more than one electron at once (negative U), and there the charge +1 lies 0.24 eV higher by a hydrogen-like estimate.", "At a charge of +2, its 4 nearest Bi (at first 2.85 to 3.42 Å away) move by 0.1 to 0.4 Å outwards, and its nearest S (at first 3.45 Å away) moves about 0.15 Å inwards. At a charge of 0, its 4 nearest Bi (at first 2.85 to 3.42 Å away) move by up to 0.3 Å outwards and 0.4 Å inwards, and its nearest S (at first 3.45 Å away) moves about 0.05 Å inwards.", "These energies put the crystal 8 meV per atom above its competing phases of other formulas, which is within the functional's error, so it is taken as level with them, which narrows the chemical potentials' range or fixes them.", "No run was made at a negative charge, since the search stops where PBEsol shows no level of the defect's own for more electrons, so such a state isn't ruled out.", "With the Fermi level at the conduction-band bottom, S on Se's site and a distant vacancy of S together cost 0.8 eV less, so there this vacancy may turn into such a pair. A separate search, for the crystal's doping limits, found this defect lower, with a formation energy at the valence-band top of 4.15 eV at a charge of −2, though perhaps on another site. So a stable charge or a level may be missing or wrong here.", "With the Fermi level less than 0.65 eV above the valence-band top its energy is below zero, so it would form until it had pushed the Fermi level back.", "The remaining notes are on the crystal's structure and ground state.", "The crystal lies 9 meV per atom above another structure of this formula, one built by analogy with a form of Bi₂Te₂S, in space group R-3m.", "The ground state's band edges weren't searched for again with spin–orbit coupling, so its gap with that may be too wide."]}, "run_times": {"this_property": ["Our DFT code, r²SCAN single point, 2 runs (20 atoms): 18 s (20 k-points) and 24 s (84 k-points) on 4 vCPUs.", "Our DFT code, r²SCAN single point with band energies, 3 runs (20 atoms, 20 k-points): from 26 s (bands at 24 k-points) to 33 s (bands at 18 k-points) on 4 vCPUs (Intel Xeon), summing to 91 s.", "Our DFT code, HSE06 single point with band energies (20 atoms, 32 k-points, bands at 4 k-points): 3.4 min on 32 vCPUs (AMD EPYC).", "Our DFT code, r²SCAN single point with band energies (20 atoms, 63 k-points, bands at 4 k-points): 36 s on 4 vCPUs (AMD EPYC).", "Our DFT code, r²SCAN DFPT Γ-point phonons, permittivity and Born charges with their ground state (20 atoms, 40 k-points, further k-points of its own for the field's response): 3.8 min on 16 vCPUs (AMD EPYC).", "pydefect, finite-size charge corrections, 6 runs: 2 to 4 s each on 4 vCPUs (AMD EPYC), summing to 15 s.", "Its runs, timed or not, include those on the perfect crystal, and any on an element, but not those behind its hull of competing phases."]}}